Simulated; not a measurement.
{"formula": "PuOSe", "space_group": "P4/nmm", "property": "Bader charges", "method": {"name": "r²SCAN, with Bader's analysis of the density", "program": "our DFT code", "known_error": "In our tests on over 100 crystals, our DFT code's and VASP's mean charges of an element differed by 0.01 e in the median, and by about 0.3 e at most, in perchlorates, where our DFT code's match a calculation with all the electrons."}, "notes": ["A Bader charge is not an oxidation state: in a salt it's usually smaller, and in an alloy it also counts how the atoms share the space.", "Our own script averages the atoms' charges, and gives any maximum of the density on a bond between two like atoms of a non-metal or metalloid to those atoms.", "The values leave out spin–orbit coupling.", "The remaining notes are on the crystal's structure and ground state.", "A partly filled 5f shell has several states in r²SCAN, and a calculation can end in one that is up to 0.1 eV per atom above the lowest, with another gap and another ranking of the magnetic orders.", "r²SCAN puts the filled 5f levels of plutonium too high and the empty ones too low, so the real gap may be much wider than r²SCAN's.", "r²SCAN can choose the wrong magnetic order, or give one to a crystal that really has none."], "caution": "The crystal's structure or ground state is in some doubt; see the notes after the results.", "values": {"mean_charges_e": {"Pu": 2.16, "O": -1.25, "Se": -0.91}, "mean_basin_volumes_Å3": {"Pu": 16.9, "O": 10.8, "Se": 25.1}}, "structure": {"origin_choice": 2, "cell": {"a": 3.895, "c": 6.953}, "sites": [["Pu", "2c", 0.25, 0.25, 0.1828], ["O", "2a", 0.75, 0.25, 0], ["Se", "2c", 0.25, 0.25, 0.6306]], "relaxed_in": "r²SCAN", "starting_structure": "a calculated one from the Alexandria database"}, "ground_state": {"method": "r²SCAN", "program": "our DFT code", "energy_above_hull_meV_per_atom": 0, "magnetic_order": "antiferromagnetic", "kind_of_order_is_decided_in_this_method": false}, "notes_on_the_results": {"notes": ["The remaining notes are on the crystal's structure and ground state.", "The ground state's moments on plutonium are the spins alone, without the orbital moments that spin–orbit coupling brings. The real moments on plutonium, and their order, may be quite different, or they may vanish.", "The magnetic order is undecided, since the lowest states are too close to rank with confidence.", "A distortion to a lower symmetry strains the crystal by up to 0.4% and shifts atoms by up to 0.04 Å, which is averaged out in the structure that is given."]}, "run_times": {"this_property": ["Our DFT code, r²SCAN single point with Bader charges (12 atoms, 512 k-points, spin-polarised): 4.1 min on 16 vCPUs (Intel Xeon)."]}}